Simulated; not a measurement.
{"formula": "Ag3TeS4", "space_group": "Pmn2_1", "property": "relaxed structure and formation energy", "method": {"name": "r²SCAN+rVV10", "program": "dft"}, "notes": ["A learned potential took the relaxation's first steps, and DFT finished it. No distortion of lower symmetry was looked for, except any that an order of spins or orbitals brings, so the crystal may be unstable against one.", "The values with spin–orbit coupling rest on a further run, with no atom moved. All the others leave it out.", "The hull is built from a list of measured and predicted phases of these elements, in the same method. Most of those were relaxed by a learned potential and then loosely by DFT, which in a few left the potential's cell as it was.", "In our tests the cohesive energies of 22 transition metals missed by 0.4 eV per atom on average, and a compound carries its elements' errors in proportion.", "The states at the Fermi level are averaged over about 0.1 eV.", "A label such as Ag1 counts that element's sites, in the structure's order.", "The formation energy is relative to fcc Ag, trigonal Te and orthorhombic S₈.", "Our list of phases has no other structure of this formula, so none was compared."], "values": {"formation_energy_eV_per_atom": 0.044, "energy_above_hull_meV_per_atom": 132, "cohesive_energy_eV_per_atom": 3.0, "band_gap_eV": 0.0, "states_at_fermi_level_per_eV_per_atom": 0.36, "unenhanced_sommerfeld_coefficient_mJ_per_K2_per_mol_of_atoms": 0.84, "density_g_per_cm3": 5.14, "volume_Å3_per_atom": 23.41, "magnetic_order": "none", "formation_energy_with_spin_orbit_eV_per_atom": 0.049, "band_gap_with_spin_orbit_eV": 0.0, "states_at_fermi_level_with_spin_orbit_per_eV_per_atom": 0.36, "dimensions_of_bonding": 3, "is_polar": true, "nearest_neighbours_Å": {"Te–S": 2.4, "Ag–S": 2.46}, "neighbours": {"Ag1": "4 S (2 at 2.46, 1 at 2.50 and 1 at 2.52 Å) [AgS₄ tetrahedron, angles 105 to 118°]", "Ag2": "4 S (1 at 2.51, 2 at 2.55 and 1 at 2.58 Å) [AgS₄, with angles of 92 to 121°]", "Te": "4 S (1 at 2.40, 1 at 2.41 and 2 at 2.52 Å)", "S1": "1 Te at 2.41 Å and 3 Ag (1 at 2.52 and 2 at 2.55 Å)", "S2": "1 Te at 2.40 Å and 3 Ag (1 at 2.50 and 2 at 2.55 Å)", "S3": "3 Ag (1 at 2.46, 1 at 2.51 and 1 at 2.58 Å) and 1 Te at 2.52 Å"}, "shortest_distances_of_other_pairs_Å": {"Ag–Ag": 3.65}, "lowest_mixture_of_other_formulas": [{"formula": "Ag2TeS3", "space_group": "Cc", "share_of_atoms": 0.75, "formation_energy_eV_per_atom": -0.085, "structure_is_from": "the Materials Project"}, {"formula": "AgS2", "space_group": "Pa-3", "share_of_atoms": 0.125, "formation_energy_eV_per_atom": -0.093, "structure_is_by_analogy": true}, {"formula": "Ag2S", "space_group": "P2_1/c", "share_of_atoms": 0.125, "formation_energy_eV_per_atom": -0.107, "structure_is_from": "the Materials Project"}], "energy_above_that_mixture_meV_per_atom": 132}, "structure": {"cell": {"a": 8.79, "b": 6.57, "c": 6.486}, "sites": [["Ag", "2a", 0, 0.1211, 0], ["Ag", "4b", 0.2456, 0.3173, 0.496], ["Te", "2a", 0, 0.7879, 0.5306], ["S", "2a", 0, 0.1458, 0.6118], ["S", "2a", 0, 0.7749, 0.1607], ["S", "4b", 0.2284, 0.3087, 0.1098]], "relaxed_in": "r²SCAN+rVV10", "before_relaxation": {"source": "a calculated one from the Alexandria database", "space_group": "Pmn2_1", "cell": {"a": 8.502, "b": 7.04, "c": 6.717}, "sites": [["Ag", "2a", 0, 0.156, 0], ["Ag", "4b", 0.2477, 0.3247, 0.4968], ["Te", "2a", 0, 0.8124, 0.5101], ["S", "2a", 0, 0.1452, 0.6176], ["S", "2a", 0, 0.8182, 0.1449], ["S", "4b", 0.2386, 0.3308, 0.1189]]}}, "notes_on_the_results": {"notes": ["Through its 4 S, each Ag shares corners with 8 Ag (Ag–S–Ag 92 to 122°) and 4 Te. Through its 4 S, Te shares corners with 12 Ag.", "No lower state came from starting with parallel spins."], "on_the_method": {"known_error": "On compounds with a large volume per atom in our tests, it missed measured formation enthalpies by 0.06 eV per atom and volumes by 1.7% on average. Its competing phases and elements may have used any of our builds. Put on one zero, their energies agreed within 0.13 meV per atom in nine of ten, but about one magnetic run in fifty ended in another state."}}, "run_times": {"relaxation_and_ground_state": ["The learned potential PET-MAD, first guess at the structure, which DFT may not use (16 atoms): 13 s on 4 vCPUs (AMD EPYC).", "r²SCAN+rVV10 single point, 2 runs (16 atoms): 42 s (96 k-points, light settings) and 43 s (36 k-points, spin-polarised) on 4 vCPUs (Intel Xeon).", "r²SCAN+rVV10 single point, 3 runs (16 atoms): from 12 s to 18 s (both of those: 96 k-points, spin-polarised, light settings) on 16 vCPUs (AMD EPYC), summing to 45 s.", "r²SCAN+rVV10 relaxation, 4 runs (16 atoms): from 9 s (96 k-points, 2 steps) to 62 s (96 k-points, spin-polarised, 14 steps) on 16 vCPUs, summing to 3.0 min.", "r²SCAN+rVV10 single point with band energies (16 atoms, 120 k-points, bands at 142 k-points): 26 s on 16 vCPUs (AMD EPYC).", "r²SCAN+rVV10 single point with density of states (16 atoms, 64 k-points, 512-point k-mesh for the density of states): 19 s on 16 vCPUs (AMD EPYC).", "r²SCAN+rVV10+SOC single point with density of states (16 atoms, 64 k-points, 512-point k-mesh for the density of states): 1.9 min on 16 vCPUs (Intel Xeon).", "Together these used 1.8 vCPU-hours."]}}